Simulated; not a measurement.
{"formula": "K2YPuO4", "space_group": "P2/m", "property": "refractive index and optical absorption", "method": {"name": "r²SCAN by independent particles, moved to HSE06's gap, without excitons, local fields, phonons or spin–orbit coupling", "program": "dft", "known_error": "We have no test on magnets, and in our tests on 54 other crystals with direct gaps over 1.2 eV, it missed the refractive index measured below the gap by 3% on average."}, "notes": ["Spin–orbit coupling, which is left out, splits a partly filled f shell, and may change the gap and this spectrum markedly.", "The onsets share the error of HSE06's gap. We have no test on such magnets, and in our tests on four magnetic dioxides of actinides HSE06 missed the measured gap by 0.3 eV on average.", "The remaining notes are on the crystal's structure and ground state.", "A partly filled 5f shell has several states in r²SCAN, and a calculation can end in one that is up to 0.1 eV per atom above the lowest, with another gap and another ranking of the magnetic orders.", "r²SCAN puts the filled 5f levels of plutonium too high and the empty ones too low, so the real gap may be much wider than r²SCAN's, as it was by 1.5 to 2 eV in our tests of three dioxides.", "With spin–orbit coupling a gap in r²SCAN is usually too narrow, so it needn't be nearer the real one than the gap without.", "r²SCAN can choose the wrong magnetic order, or give one to a crystal that really has none."], "caution": "Some of these results are doubtful; see the notes after them.", "structure": {"cell": {"a": 6.14, "b": 3.509, "c": 6.527, "beta": 108.29}, "sites": [["K", "1a", 0, 0, 0], ["K", "1e", 0.5, 0.5, 0], ["Y", "1f", 0, 0.5, 0.5], ["Pu", "1g", 0.5, 0, 0.5], ["O", "2m", 0.2221, 0, 0.6877], ["O", "2n", 0.2612, 0.5, 0.3107]], "relaxed_in": "r²SCAN", "starting_structure": "a calculated one from the Alexandria database"}, "values": {"refractive_index_at_long_wavelengths": 1.91, "electronic_permittivity": 3.63, "refractive_index_at_589_nm": 1.98, "refractive_index_at_589_nm_by_polarisation": {"nearly perpendicular to the ab plane": 1.85, "at 6° from a": 2.0, "along b": 2.07}, "birefringence_at_long_wavelengths": 0.158, "birefringence_at_589_nm": 0.216, "abbe_number": null, "onset_of_direct_absorption_at_1_per_μm_eV": 2.69, "onset_above_band_gap_eV": 0.03, "onset_of_direct_absorption_at_10_per_μm_eV": 3.32, "direct_absorption_at_589_nm_per_μm": 0, "efficiency_of_an_ideal_solar_cell_0.5_μm_thick_by_direct_absorption_percent": 8.4}, "ground_state": {"method": "r²SCAN", "program": "dft", "energy_above_hull_meV_per_atom": 5, "magnetic_order": "antiferromagnetic"}, "notes_on_the_results": {"notes": ["Every transition is moved up by 1.67 eV, which makes the least direct gap 2.66 eV, as in HSE06. That is also its band gap.", "The transition across r²SCAN's least direct gap is forbidden or nearly so: its Kane energy 2|p|²/m is under 0.01 eV. No transition at that point up to 3.0 eV higher has a mean Kane energy of 1 eV.", "Some polarisation reaches 1 per μm at 2.67 eV, and at 2.88 eV all of them do, a spread of 0.20 eV. The first polarisation lies along b and the last at 36° from a, 90° apart. In between, the strongest absorption falls back to 1.9 per μm, at 2.74 eV.", "Up to 10 eV, the mean ε₂, smoothed by 0.1 eV, has peaks of 1.4 at 3.9 eV, 3.1 at 8.1 eV and 3.2 at 9.2 eV.", "The mean index rises by 0.0891 from 656 to 486 nm, for an Abbe number of 11.0, which doesn't count, since the crystal absorbs at or near those wavelengths.", "Sunlight (AM1.5G) offers 4.4 mA/cm² above the band gap of 2.66 eV, of which a film 500 nm thick on a mirror, with no reflection at its front, absorbs 3.9. With only the radiative loss of a perfect absorber with that gap, a film's efficiency would be 8.4%. That is as uncertain as the absorption near the edge.", "The shift exceeds the gap that it corrects, so the strength of the absorption near the edge is uncertain. Where that absorption is strong, the index is uncertain too, even at long wavelengths. In a magnet one shift for all transitions is crude, and those within an ion's own shell, which colour many such crystals, are missing. With Pu, spin–orbit coupling could lower the edge by anything from almost nothing to about 1.2 eV, and no value from this spectrum is corrected for that. If p, d or f levels of Pu form a band edge, spin–orbit coupling mixes them, which can brighten a weak or forbidden transition, though not one that parity forbids, and can shrink the spread between polarisations. r²SCAN misplaces the f levels of Pu, so the transitions from or to them are unreliable.", "The remaining notes are on the crystal's structure and ground state.", "The ground state's moments on plutonium are the spins alone, without the orbital moments that spin–orbit coupling brings. The real moments on plutonium, and their order, may be quite different, or they may vanish.", "The ground state's band edges weren't searched for again with spin–orbit coupling, so its gap with that may be too wide."]}, "run_times": {"this_property": ["HSE06 single point with band energies (32 atoms, 18 k-points, bands at 4 k-points, spin-polarised): 15 min on 16 vCPUs (Intel Xeon).", "HSE06 single point with band energies (32 atoms, 18 k-points, bands at 4 k-points, spin-polarised): 8.4 min on 32 vCPUs (Intel Xeon).", "PBEsol+U single point, 6 runs (32 atoms, 9 k-points, spin-polarised): 32 s to 8.2 min each on 4 vCPUs (Intel Xeon), summing to 23 min.", "PBEsol+U search for the lowest filling of the orbitals (32 atoms, 9 k-points, spin-polarised, light settings): 6.2 min on 4 vCPUs (Intel Xeon).", "r²SCAN single point with independent-particle optics, 2 runs (32 atoms, 80 k-points, spin-polarised): 4.2 min (1 k-point for the optics, 111 empty bands) and 75 min (176 empty bands, k·p interpolation between the k-points) on 16 vCPUs (Intel Xeon).", "Together these used 31 vCPU-hours."]}}